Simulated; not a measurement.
{"formula": "Sc4PtIn3", "space_group": "P4/mmm", "property": "a calculation that gave no result", "of": {"calculation": "magnetocrystalline anisotropy", "settings": {"functional": "r2SCAN", "self-consistent": false}}, "method": {"name": "magnetocrystalline anisotropy, for the crystal as relaxed in r²SCAN", "program": "dft"}, "notes": ["The remaining notes are on the crystal's structure and ground state.", "r²SCAN can give a metal moments that are too large, or that the real one lacks, and can choose the wrong order."], "caution": "The crystal's structure or ground state is in some doubt; see the notes after the results.", "structure": {"cell": {"a": 3.254, "c": 16.111}, "sites": [["Sc", "2g", 0, 0, 0.101], ["Sc", "2g", 0, 0, 0.3671], ["Pt", "1c", 0.5, 0.5, 0], ["In", "1d", 0.5, 0.5, 0.5], ["In", "2h", 0.5, 0.5, 0.2358]], "relaxed_in": "r²SCAN", "starting_structure": "a calculated one from the Alexandria database"}, "ground_state": {"method": "r²SCAN", "program": "dft", "energy_above_hull_meV_per_atom": 42, "magnetic_order": "antiferromagnetic", "kind_of_order_is_decided_in_this_method": false}, "notes_on_the_results": {"notes": ["The anisotropy is not settled, since the spins' response to spin–orbit coupling could not be solved.", "The remaining notes are on the crystal's structure and ground state.", "The magnetic order is undecided, since the lowest states are too close to rank with confidence."]}, "run_times": {"this_calculation": ["r²SCAN single point with force-theorem magnetic anisotropy, stopped by an error (16 atoms, 162 k-points, spin-polarised): 76 s on 16 vCPUs (AMD EPYC)."]}}